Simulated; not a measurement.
{"formula": "TbCrO4", "space_group": "I4_1/a", "property": "magnetic ground state among collinear orders", "method": {"name": "r²SCAN+U (U = 1 eV on Cr)", "program": "our DFT code", "known_error": "On oxides and halides with a U in our tests, it told rightly whether a magnet has a net moment or is an antiferromagnet in 158 of 184, missed measured ordered moments by 0.3 μB on average, and gave an order to 10 of 11 that really have none. Its competing phases and elements may have used one too. Put on one zero, their energies agreed within 0.13 meV per atom in nine of ten, but about one magnetic run in fifty ended in another state."}, "notes": ["The moments are spins alone, and a site's is that within a sphere whose radius is about 0.4 of its atom's shortest bond.", "A real form can lie above another if it is made at high pressure or temperature. DFT can also misrank two forms, as r²SCAN puts rutile above anatase, and hcp Co above bcc.", "Tb is calculated as trivalent, with its 4f electrons held in the core, so their moment and levels are left out. Its PAW file is pslibrary's, regenerated with an added f projector that was set by agreement with VASP.", "Tb's filled 4f level can really lie above the anions' bands, and narrow the gap greatly."], "caution": "Some of these results are doubtful; see the notes after them.", "structure": {"origin_choice": 2, "cell": {"a": 5.014, "c": 11.286}, "sites": [["Tb", "4a", 0, 0.25, 0.125], ["Cr", "4b", 0, 0.25, 0.625], ["O", "16f", 0.1412, 0.0065, 0.2977]], "relaxed_in": "r²SCAN+U (U = 1 eV on Cr)", "starting_structure": "a calculated one from the Materials Project"}, "values": {"magnetic_order_without_4f_moments": "antiferromagnetic", "kind_of_order_is_decided_in_this_method": false, "net_moment_without_4f_moments_μB_per_formula_unit": 0.0, "site_moments_without_4f_moments_μB": {"Cr": [0.8, -0.8]}, "list_of_orders": [{"order": "the ground state's order (spins opposed in all of the Cr–Cr pairs at 3.77 Å and none at 5.01 Å)", "energy_meV_per_magnetic_atom": -0.2}, {"order": "parallel spins", "energy_meV_per_magnetic_atom": 0}, {"order": "spins opposed in 3/4 of the Cr–Cr pairs at 3.77 Å and half at 5.01 Å", "energy_meV_per_magnetic_atom": 0.4}, {"order": "spins opposed in half of the Cr–Cr pairs at 3.77 Å and none at 5.01 Å", "energy_meV_per_magnetic_atom": 0.4}]}, "measured": ["The measured magnetic order is antiferromagnetic, of both Tb and Cr, k = (0, 0, 0), at 2 K, by neutron diffraction (Pascual et al., Physical Review B, 2010). The calculation holds the 4f electrons of Tb in the core, and so leaves out their moments.", "The measured ordered moment of its Tb atoms is 8.97 μB, at 2 K, by neutron diffraction, on a powder (Climent Pascual et al., Physical Review B, 2010). The calculation holds the 4f electrons of Tb in the core, and so leaves out their moments.", "A real order can be non-collinear, or repeat over a longer distance than any of the few arrangements that are calculated.", "An ordered moment that is measured by neutrons includes the orbital part, and in an antiferromagnet is lowered by zero-point fluctuations of the spins, while a calculated one is the spin within a sphere."], "ground_state": {"method": "r²SCAN+U", "program": "our DFT code", "energy_above_hull_meV_per_atom": 10}, "notes_on_the_results": {"notes": ["By their coarse meshes of k-points, the list's energies can be several meV off.", "The crystal lies 10 meV per atom above another structure of this formula, a measured one (COD 1008092) in space group I4_1/amd.", "The magnetic order is undecided, since the lowest states are too close to rank with confidence. One of them has a net moment of 1.0 μB per formula unit, and the values are for another. Spins are opposed in all of the Cr–Cr pairs at 3.77 Å and in none at 5.01 Å. The spins form alternating (001) layers, 2.8 Å apart.", "This is the lowest state found from 12 collinear starts. The list's distances and energies, per Cr, are from rougher runs with fewer k-points, on the structure relaxed from parallel spins. With the full k-points, and relaxed only where that promised a gain, this state lies 0.2 meV per Cr below parallel spins. Relaxing this order promised next to no gain, so its structure is the one to which the parallel start relaxed. The gap depends on the order: in r²SCAN+U and on the same k-points, another state, with a net moment of 1.0 μB per formula unit, has a gap that is 0.23 eV narrower. In the rougher runs, an opposed order at +0.4 meV per Cr has a gap in r²SCAN+U that is 0.38 eV wider than parallel spins'. The list leaves out further states, from +0.6 up.", "The electrons with a U may settle in several states, and this is the lowest that a search found in this cell.", "In our tests on oxides of tetravalent or pentavalent Cr, so narrow a gap in r²SCAN with a U was typically a quarter of HSE06's. So it may be several times too narrow, though the only one that we could set against measurement was too wide."]}}